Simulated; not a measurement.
{"formula": "Rh2MnIn", "space_group": "P4/mmm", "property": "orbital make-up of the electronic states", "method": {"name": "r²SCAN, with Löwdin's projections of the states", "program": "our DFT code", "known_error": "In our tests on 61 crystals, our DFT code and VASP agreed within 0.05 eV on a centre and 1 point on a share nine times in ten, but another choice of orbitals often changes a share by 10 to 60% of itself, and typically moves a centre by 0.1 eV, or by 0.3 for an early metal's d and 0.7 for a metal's p."}, "notes": ["Our DFT code projects the states on free atoms' orbitals, made orthogonal by Löwdin's method, and our own script averages over energy, so counts and shares are approximate.", "A shell's centre is the mean energy of the middle 80% of its filled states, over all its element's atoms, and its marks are the means around their 10% and 90% points. Its count includes its share of the bonds, so a formally empty shell has one too.", "Energies are from the Fermi level, and states are counted down to −12 eV, or −17 for In 5s and In 5p. A shell may have gaps between its marks, so its centre is a mean and needn't be a level. Weight in a distant band can pull a mark far out, and the centre too.", "Densities of states are of both spins, and are converged to about 5%, except beside narrow peaks and in dips. Those at the Fermi level are averaged over about 0.1 eV, so beside a steep edge they take in its tail.", "The rest of the states lies in shells that aren't named, such as most elements' outer s, or in no orbital, as between the atoms. Most metals' empty p shells aren't projected on, so their neighbours' counts and shares take in part of that weight.", "These states are calculated without spin–orbit coupling, which would split In 5p.", "The remaining notes are on the crystal's structure and ground state.", "r²SCAN can give a metal moments that are too large, or that the real one lacks, and can choose the wrong order."], "caution": "The crystal's structure or ground state is in some doubt; see the notes after the results.", "values": {"filled_shells": {"Rh 4d": {"electrons_per_atom": 8.5, "centre_eV": -2.18, "lower_mark_eV": -4.1, "upper_mark_eV": -0.6}, "Mn 3d": {"electrons_per_atom": 5.5, "centre_eV": -2.48, "lower_mark_eV": -4.2, "upper_mark_eV": -0.7}, "In 5s": {"electrons_per_atom": 1.0, "centre_eV": -6.48, "lower_mark_eV": -8.8, "upper_mark_eV": -2.7}, "In 5p": {"electrons_per_atom": 2.1, "centre_eV": -3.7, "lower_mark_eV": -7.1, "upper_mark_eV": -0.9}}, "states_at_the_fermi_level_per_eV_per_atom": 0.27, "mean_states_per_eV_per_atom_in_ranges_from_the_fermi_level": {"−1.5 to 0 eV": 1.29, "−0.3 to 0 eV": 0.76, "0 to 0.3 eV": 0.22, "0 to 1.5 eV": 0.31}, "shares_at_the_fermi_level_percent": {"Rh 4d": 54, "Mn 3d": 21, "In 5p": 12, "In 5s": 1, "the rest": 13}, "states_at_the_fermi_level_per_eV_per_atom_of_its_element": {"Rh 4d": 0.29, "Mn 3d": 0.22, "In 5s": 0.01, "In 5p": 0.13}}, "structure": {"cell": {"a": 3.129, "c": 6.233}, "sites": [["Rh", "2g", 0, 0, 0.2388], ["Mn", "1c", 0.5, 0.5, 0], ["In", "1d", 0.5, 0.5, 0.5]], "relaxed_in": "r²SCAN", "starting_structure": "a calculated one from the Open Quantum Materials Database"}, "ground_state": {"method": "r²SCAN", "program": "our DFT code", "energy_above_hull_meV_per_atom": 27, "magnetic_order": "ferromagnetic", "kind_of_order_is_decided_in_this_method": false}, "notes_on_the_results": {"notes": ["Within 1.5 eV of the Fermi level the density of states, per eV and atom and averaged over about 0.1 eV, is highest (2.15) at the lower end of that range. Within 1.5 eV of the Fermi level it is lowest (0.19) at +0.45 eV.", "The remaining notes are on the crystal's structure and ground state.", "The crystal lies 27 meV per atom above another structure of this formula, one from the Materials Project in space group Fm-3m.", "The magnetic order is undecided, since the lowest states are too close to rank with confidence."]}, "run_times": {"this_property": ["Our DFT code, r²SCAN single point with density of states (4 atoms, 726 k-points, 4,851-point k-mesh for the density of states, spin-polarised): 67 s on 4 vCPUs (Intel Xeon)."]}}